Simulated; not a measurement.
{"formula": "Mn6O5F7", "space_group": "P1", "property": "band gap", "method": {"name": "HSE06, without phonons or spin–orbit coupling", "program": "dft", "known_error": "In our tests on 44 magnetic insulators of 3d metals, HSE06 missed the measured gap, mostly an edge of absorption, by 0.7 eV on average, and was usually too wide."}, "notes": ["Whether the gap is direct is judged in the zone of the magnetic cell, which is twice as large as the crystal's primitive cell and folds its bands.", "The remaining notes are on the crystal's structure and ground state.", "r²SCAN+U can choose the wrong magnetic order, or give one to a crystal that really has none."], "caution": "The crystal's structure or ground state is in some doubt; see the notes after the results.", "structure": {"cell": {"a": 4.698, "b": 5.669, "c": 7.814, "alpha": 84.42, "beta": 87.02, "gamma": 84.17}, "sites": [["Mn", "1a", 0, 0, 0], ["Mn", "1a", -0.003, 0.3452, 0.6641], ["Mn", "1a", 0.4819, 0.1805, 0.3456], ["Mn", "1a", 0.5199, 0.8401, 0.6408], ["Mn", "1a", 0.5419, 0.5403, 0.0088], ["Mn", "1a", 0.9999, 0.6743, 0.3196], ["O", "1a", 0.2918, 0.1316, 0.5642], ["O", "1a", 0.3013, 0.4669, 0.2355], ["O", "1a", 0.7083, 0.8893, 0.4254], ["O", "1a", 0.7169, 0.5586, 0.7547], ["O", "1a", 0.8382, 0.737, 0.0967], ["F", "1a", 0.1774, 0.2818, 0.8982], ["F", "1a", 0.1922, 0.6332, 0.5436], ["F", "1a", 0.2402, 0.9694, 0.2015], ["F", "1a", 0.2944, 0.8066, 0.8599], ["F", "1a", 0.7204, 0.2168, 0.1278], ["F", "1a", 0.7814, 0.0594, 0.7841], ["F", "1a", 0.7995, 0.3802, 0.4441]], "relaxed_in": "r²SCAN+U (U = 1.7 eV on Mn)", "starting_structure": "a calculated one from the Materials Project"}, "values": {"band_gap_eV": 1.79, "gap_type": "indirect", "least_direct_gap_eV": 2.0, "sizes_of_the_largest_moments_within_atomic_spheres_μB": {"Mn": 4.11}}, "ground_state": {"method": "r²SCAN+U", "program": "dft", "energy_above_hull_meV_per_atom": 53, "band_gap_eV": 0.84, "magnetic_order": "antiferromagnetic"}, "notes_on_the_results": {"notes": ["The remaining notes are on the crystal's structure and ground state.", "Another structure of this formula, one from the Materials Project in space group C2, lies 16 meV per atom below the crystal."]}, "run_times": {"this_property": ["HSE06 single point with band energies (36 atoms, 18 k-points, bands at 7 k-points, spin-polarised): 4.1 min on 16 vCPUs (Intel Xeon)."]}}